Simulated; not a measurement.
{"formula": "Zr8C5", "space_group": "R-3m", "property": "Bader charges", "method": {"name": "r²SCAN, with Bader's analysis of the density", "program": "our DFT code", "known_error": "In our tests on over 100 crystals, our DFT code's and VASP's mean charges of an element differed by 0.01 e in the median, and by about 0.3 e at most, in perchlorates, where our DFT code's match a calculation with all the electrons."}, "notes": ["Sites are numbered by element in the order of the structure's list, and are given only where an element's atoms differ by 0.05 e or more.", "A Bader charge is not an oxidation state: in a salt it's usually smaller, and in an alloy it also counts how the atoms share the space.", "Our own script averages the atoms' charges, and gives any maximum of the density on a bond between two like atoms of a non-metal or metalloid to those atoms.", "Electrons between the atoms, as in an electride, count as an atom's unless the density has a maximum there."], "structure": {"cell": {"a": 6.665, "c": 16.312}, "sites": [["Zr", "6c", 0, 0, 0.2433], ["Zr", "18h", 0.1624, 0.8376, 0.0874], ["C", "3a", 0, 0, 0], ["C", "3b", 0, 0, 0.5], ["C", "9d", 0.5, 0, 0.5]], "relaxed_in": "r²SCAN", "starting_structure": "a calculated one, made by putting other elements into a structure from the Materials Project or the Crystallography Open Database and relaxing it with the learned potential PET-OMat"}, "values": {"mean_charges_e": {"Zr": 1.39, "C": -2.23}, "charges_of_unlike_sites_e": {"Zr1": 1.0, "Zr2": 1.53, "C1": -2.26, "C2": -2.26, "C3": -2.21}, "mean_basin_volumes_Å3": {"Zr": 16.6, "C": 15.3}}, "ground_state": {"method": "r²SCAN", "program": "our DFT code", "energy_above_hull_meV_per_atom": 26, "magnetic_order": "none"}, "run_times": {"this_property": ["Our DFT code, r²SCAN single point with Bader charges (13 atoms, 432 k-points): 16 s on 4 vCPUs (AMD EPYC)."]}}